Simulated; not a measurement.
{"formula": "Ti3Pd5", "space_group": "P4/mmm", "property": "lattice thermal conductivity", "of": {"temperature_K": 300}, "method": {"name": "harmonic phonons by finite displacements in r²SCAN", "program": "Our DFT code for the forces and phonopy 4.13 for the interpolation, with our own scripts for the force constants and sums", "known_error": "In our tests of r²SCAN, 11 of 136 crystals with a measured structure had an imaginary mode, and in 7 crystals whose lowest mode was at 20i to 73i cm⁻¹, VASP's lay within 9 cm⁻¹ of it."}, "notes": ["The electrons are smeared by 0.15 eV, which weakens any anomaly that comes from the Fermi surface.", "In a metal an imaginary mode can depend on the functional: in our test on a compound without moments, one of about 70i cm⁻¹ in r²SCAN was a real 75 in PBEsol.", "The k-points can move a metal's low modes far: in our tests a denser mesh raised one by half in one metal, and made a large imaginary one real in another."], "caution": "Some of these results are doubtful; see the notes after them.", "structure": {"cell": {"a": 3.279, "c": 11.428}, "sites": [["Ti", "1a", 0, 0, 0], ["Ti", "2h", 0.5, 0.5, 0.3629], ["Pd", "1b", 0, 0, 0.5], ["Pd", "2g", 0, 0, 0.2576], ["Pd", "2h", 0.5, 0.5, 0.1196]], "relaxed_in": "r²SCAN", "starting_structure": "a calculated one from the Materials Project"}, "values": {"conductivity_W_per_m_K": null}, "ground_state": {"method": "r²SCAN", "program": "our DFT code", "energy_above_hull_meV_per_atom": 0, "magnetic_order": "none"}, "notes_on_the_results": {"notes": ["No conductivity was calculated, since the Boltzmann equation needs every phonon to be real.", "There are imaginary modes at 2 of the 6 wavevectors that were calculated. The lowest calculated mode is 47i cm⁻¹ at M. It has 93% of its kinetic energy on Pd, and moves the atoms mostly perpendicular to c. Pd moves furthest. So the crystal, as calculated, would distort at 0 K, unless zero-point motion prevents it. Heat can make such a structure stable, which harmonic phonons can't show."]}, "run_times": {"this_property": ["Our DFT code, r²SCAN single point (8 atoms, 1,024 k-points): 13 s on 4 vCPUs (AMD EPYC).", "Our DFT code, r²SCAN single point, 28 runs: from 27 s (8 atoms, 1,024 k-points) to 2.8 min (16 atoms, 512 k-points) on 16 vCPUs (AMD EPYC), summing to 37 min.", "phonopy, phonon spectrum and thermal properties from given force constants (8 atoms): 2 s on 4 vCPUs (Intel Xeon).", "phonopy, phonon density of states from given force constants (8 atoms): 1 s on 4 vCPUs (Intel Xeon).", "Together these used 10 vCPU-hours."]}}